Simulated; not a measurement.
{"material": "amorphous TeO₂", "defect": "W in place of Te", "method": "These results are calculated by density functional theory, in the hybrid HSE06 unless a key names another functional. The film is modelled by 6 periodic cells, with no surface, which were chosen from 8 for a low energy and a wide gap. First the learned potential PET-MAD-S 1.6 quenched them from the melt at about 50 K/ps, with springs to keep hot anions from pairing. r²SCAN then aged each by keeping whichever of over 100 local disturbances lowered it, and r²SCAN+rVV10 relaxed it to zero stress. Plain r²SCAN then relaxed its atoms once more. Each site is a random Te atom of a cell. The film only relaxes about the defect, and isn't melted or annealed with it, so an impurity that was there during growth may be bonded otherwise. Our plane-wave PAW DFT code relaxed each charge at fixed volume and spin, first in r²SCAN (500 eV) from distorted starts and from the neighbouring charges' structures, and then in HSE06 (450 eV) from the best of those, at Γ. Spin–orbit coupling and zero-point motion are left out. Charged cells have Kumagai and Oba's correction, and vertical levels that of Gake et al., both in our own code, with the film's dielectric constants from perturbation theory in r²SCAN, at Γ in one to three of its cells.", "known_error": "In our tests, mostly on vacancies, H and main-group guests in oxides and nitrides, a site's thermodynamic level in HSE06 moved by 0.05 eV in VASP at the same structures (root mean square), by 0.2 in a cell four times as large, and by 0.2 with 60% more starts, which moved a mean of six sites by 0.1. Most hardly moved, and a few by 1 eV or more. Those starts moved HSE06's vertical levels by 0.4 eV, and formation energies in both HSE06 and r²SCAN by 0.2, apart from two sites in Si₃N₄. Where we compared them, HSE06's gaps of such cells lay from about 1.5 eV under measured ones (SiO₂ and AlN) to about 1 over (Nb₂O₅), so whether a level near an edge is in a real film's gap isn't settled.", "check_against_measurements": "In HSE06, eleven vertical levels in amorphous oxides were 0.9 eV from measured absorption, photoemission and detrapping energies (root mean square), which misses our bar of 0.6, though an absorption also has the attraction that these leave out. The error in a change was 1.2 eV, against 2.1 for predicting none. HSE06's thermodynamic levels in two silicate glasses failed against redox potentials in melts: under 80% of pairs were in order, and changes were worse than predicting none. A melt compensates each charge and these cells don't, and the errors follow the defect's charge, by about 1 eV for each unit.", "warnings": [], "definitions": "A level is the Fermi level at which two relaxed charges are equal in energy, whatever barrier lies between them. A vertical level keeps the atoms of its first charge, and has no attraction between electron and hole. Each method's edges are its own highest filled and lowest empty levels of the same cell with nothing added. They can be tail states, and they and the film's own traps can lie on the miscoordinated atoms that a fast quench leaves. U is the level at which a charge gains an electron less that at which it loses one. It is given only at sites where every carrier is on or beside the defect, and the spin on the W changes in both steps with no bond between anions made or broken, so its mean needn't be the difference of the mean levels. A carrier counts as spread if under about half of it lies in a sphere of 15 atoms' volume. So small a cell can't hold a shallow, hydrogen-like state. A state with no unpaired electron is spin-restricted. Each method has its own state of each charge, which is the lowest that it found, except that one with a spread carrier has to be 0.7 eV lower to count, and one with a carrier trapped elsewhere 0.5 eV. Charges that weren't tried can be lower, as the film itself can trap further carriers. A bond is any contact within 0.45 Å of the covalent radii's sum that no third atom bridges at over 80°. Formation energies have the Fermi level at the method's own valence edge, and exchange atoms with bcc W and trigonal Te. They leave out what the glass itself gained, where undoing the defect shows a gain. If the W held all the change, its formal valence would be the charge plus 4. An atom's spin or share is that in its Voronoi cell.", "charges_tried": ["+2", "+1", "0", "−1"], "site": "5 of 6", "place_angstrom": [2.12, -0.57, 10.08], "bonds_of_the_Te_that_was_there_in_r2scan": "O at 1.88, O at 1.90, O at 1.91 Å", "the_host_cells_atoms_by_number_of_bonds_in_r2scan": {"O": {"1": 1, "2": 65, "3": 2}, "Te": {"3": 4, "4": 25, "5": 5}}, "structure_before_relaxing_made_from_the_r2scan_host": {"lattice_angstrom": [[12.574, 0.032, -0.291], [0.032, 11.665, -0.038], [-0.258, -0.028, 11.181]], "positions_angstrom": {"O1": [0.52, 10.68, 10.92], "O2": [9.91, 9.44, 11.04], "O3": [12.0, 6.35, 7.0], "O4": [8.89, 9.52, 8.34], "O5": [4.93, 3.18, 3.25], "O6": [6.46, -0.12, 7.55], "O7": [4.6, 9.56, 8.52], "O8": [0.68, 1.21, 1.85], "O9": [9.01, 0.64, 2.84], "O10": [11.09, 11.69, 1.12], "O11": [9.61, 11.72, 9.86], "O12": [6.36, 7.55, 6.19], "O13": [-0.22, 10.76, 5.29], "O14": [4.66, 12.08, 9.46], "O15": [1.42, 6.63, 9.07], "O16": [10.98, 7.54, 3.97], "O17": [11.36, 1.47, 5.53], "O18": [5.61, 6.87, 1.09], "O19": [7.03, 4.69, 2.58], "O20": [1.68, 0.6, 4.21], "O21": [7.21, 0.38, 4.92], "O22": [8.12, 9.42, 5.86], "O23": [4.59, 0.65, 3.87], "O24": [3.28, 0.11, 6.55], "O25": [2.53, 8.53, 4.22], "O26": [6.28, 4.88, 5.24], "O27": [0.02, 3.37, 7.54], "O28": [4.79, 9.3, 2.68], "O29": [5.61, 9.98, 0.07], "O30": [5.69, 5.47, 7.79], "O31": [7.09, 2.93, 7.93], "O32": [1.32, 0.84, 9.11], "O33": [3.72, 7.37, 7.41], "O34": [8.34, 7.42, 3.87], "O35": [7.58, 5.13, 9.59], "O36": [7.89, 8.66, 1.48], "O37": [6.65, 11.11, 2.4], "O38": [5.49, 1.29, 0.87], "O39": [0.52, 7.61, 2.52], "O40": [2.51, 8.98, 1.06], "O41": [3.1, 2.18, 10.62], "O42": [5.11, 4.01, 11.7], "O43": [0.84, 6.34, 4.96], "O44": [9.68, 4.63, 2.77], "O45": [0.65, 10.22, 2.67], "O46": [10.0, 9.7, 2.61], "O47": [5.34, 10.16, 5.55], "O48": [10.81, 9.16, 6.41], "O49": [1.93, 9.74, 8.71], "O50": [10.05, 4.81, 7.82], "O51": [2.04, 5.76, 11.63], "O52": [7.14, 1.06, 10.08], "O53": [2.51, 4.11, 2.59], "O54": [10.71, 2.78, 1.19], "O55": [10.77, 4.08, 5.16], "O56": [1.33, 8.16, 6.81], "O57": [4.98, 7.26, 4.18], "O58": [8.3, 6.22, 0.66], "O59": [10.3, 7.45, 8.75], "O60": [10.53, 5.27, -0.52], "O61": [3.19, 4.52, 9.29], "O62": [9.31, 2.81, 9.74], "O63": [8.18, 2.91, 4.42], "O64": [10.93, 11.56, 7.61], "O65": [2.87, 2.57, 7.71], "O66": [3.0, 2.61, 5.1], "O67": [12.52, 3.76, 3.04], "O68": [0.62, 3.38, 0.46], "Te69": [6.67, 8.85, 4.73], "Te70": [9.38, 10.82, 1.13], "Te71": [9.65, 7.74, 2.56], "Te72": [0.66, 9.06, 1.11], "Te73": [5.09, 2.16, 10.44], "Te74": [8.06, 4.77, 4.2], "Te75": [10.74, 3.15, 3.32], "Te76": [2.0, 1.42, 6.29], "Te77": [3.09, 9.16, 7.18], "Te78": [0.92, 4.69, 1.84], "Te79": [2.96, 6.22, 10.08], "Te80": [5.95, 10.69, 9.18], "Te81": [5.45, 0.39, 5.89], "Te82": [9.3, 8.22, 6.93], "Te83": [7.28, 1.23, 3.2], "Te84": [7.06, 7.59, 0.18], "Te85": [10.67, 11.23, 5.78], "Te86": [1.27, 6.26, 6.94], "Te87": [11.96, 1.75, 0.25], "Te88": [10.88, 2.98, 6.72], "Te89": [5.0, 6.13, 6.02], "Te90": [8.67, 4.44, 11.09], "Te91": [3.6, 7.85, 2.86], "Te92": [8.45, 1.45, 8.8], "Te93": [0.02, 11.86, 3.44], "Te94": [11.26, 5.83, 8.82], "Te95": [3.37, 2.03, 3.28], "Te96": [0.31, 8.09, 4.4], "Te97": [7.46, 4.74, 7.73], "Te98": [5.14, 4.82, 2.17], "Te99": [10.5, 10.14, 9.27], "Te100": [1.91, 2.93, 9.31], "Te101": [4.96, 10.93, 1.55], "W102": [2.12, -0.57, 10.08]}}, "gap_in_hse06_ev": 3.88, "gap_in_r2scan_ev": 3.06, "levels": [{"charges": "+2/+1", "above_valence_edge_in_hse06_ev": 2.62, "below_conduction_edge_in_hse06_ev": 1.26, "above_valence_edge_in_r2scan_ev": 2.1, "notes_on_hse06": ["Here a carrier lies mainly on the film's atoms beyond the defect's first neighbours at charge +1, in a trap that the film has anyway or that the defect made."]}, {"charges": "+1/0", "above_valence_edge_in_hse06_ev": 2.06, "below_conduction_edge_in_hse06_ev": 1.82, "above_valence_edge_in_r2scan_ev": 1.48, "notes_on_hse06": ["Here a carrier lies mainly on the film's atoms beyond the defect's first neighbours at charge +1, in a trap that the film has anyway or that the defect made."]}, {"charges": "0/−1", "above_valence_edge_in_hse06_ev": 2.91, "below_conduction_edge_in_hse06_ev": 0.96, "above_valence_edge_in_r2scan_ev": 2.67, "notes_on_hse06": ["Here a carrier lies mainly on the film's atoms beyond the defect's first neighbours at charge −1, in a trap that the film has anyway or that the defect made."]}, {"charges": "+2/0", "above_valence_edge_in_hse06_ev": 2.34, "below_conduction_edge_in_hse06_ev": 1.54, "above_valence_edge_in_r2scan_ev": 1.79}], "states_in_hse06": [{"charge": "+2", "unpaired_electrons": 0, "lowest_of_the_charges_tried_at_fermi_levels": "below 2.34 eV", "formation_energy_in_r2scan_ev": -7.79, "correction_included_in_hse06_ev": -0.03, "bonds_of_the_added_W": "O at 1.71, O at 1.76, O at 1.77, O at 1.86 Å", "other_minima": [{"uncorrected_energy_over_this_in_hse06_ev": 0.36, "unpaired_electrons": 0}], "unpaired_electrons_tried_in_either_method": [0], "starts": {"HSE06": 2, "r²SCAN": 14}, "largest_force_ev_per_angstrom": 0.04, "relaxed_positions_of_atoms_that_moved_over_0.15_angstrom": {"O1": [0.6, 10.74, 10.6], "O3": [12.12, 6.97, 6.85], "O4": [8.43, 10.06, 8.81], "O5": [4.92, 3.06, 2.93], "O6": [6.15, -0.27, 7.93], "O7": [4.36, 9.18, 8.09], "O8": [0.75, 1.16, 2.01], "O10": [11.24, 11.61, 1.25], "O11": [9.75, 11.98, 10.27], "O12": [6.59, 6.79, 5.14], "O13": [-0.23, 10.83, 5.52], "O14": [3.34, 11.19, 10.22], "O15": [1.41, 5.92, 8.95], "O16": [11.27, 7.74, 4.19], "O17": [11.4, 1.65, 5.69], "O18": [5.7, 6.77, 0.86], "O19": [6.96, 4.58, 2.35], "O20": [1.71, 0.81, 4.47], "O22": [7.0, 8.84, 6.84], "O23": [4.59, 0.87, 4.16], "O24": [3.3, 0.61, 6.75], "O25": [2.72, 8.01, 3.91], "O26": [6.25, 4.21, 5.11], "O27": [-0.16, 3.78, 7.55], "O28": [5.11, 8.69, 3.01], "O29": [6.01, 9.61, 0.25], "O30": [5.82, 5.46, 7.5], "O31": [6.26, 2.84, 8.58], "O32": [1.37, 1.34, 9.05], "O33": [4.62, 8.03, 5.73], "O34": [8.83, 7.96, 4.29], "O36": [7.9, 8.45, 1.85], "O37": [6.67, 10.93, 2.58], "O38": [5.28, 0.8, 0.89], "O41": [3.33, 2.86, 10.48], "O42": [5.84, 3.26, 11.48], "O43": [0.97, 6.3, 4.88], "O44": [9.61, 4.52, 2.65], "O45": [0.93, 10.23, 3.03], "O46": [10.14, 9.73, 2.55], "O47": [5.02, 10.44, 5.65], "O48": [10.36, 9.26, 6.45], "O49": [1.81, 10.07, 8.11], "O50": [9.92, 5.22, 7.72], "O51": [0.32, 7.67, 10.83], "O52": [7.2, 1.08, 10.58], "O53": [2.51, 3.97, 2.51], "O55": [10.66, 4.19, 5.06], "O56": [2.37, 7.52, 7.02], "O57": [4.66, 5.9, 3.43], "O58": [8.45, 6.26, 0.68], "O59": [9.87, 7.65, 8.94], "O61": [2.18, 5.64, 11.52], "O62": [8.99, 2.95, 9.48], "O63": [8.29, 2.79, 4.24], "O64": [10.85, 11.62, 7.72], "O65": [2.8, 3.18, 7.7], "O66": [3.04, 2.91, 5.03], "Te69": [6.26, 8.77, 5.03], "Te70": [9.49, 10.94, 1.11], "Te71": [9.64, 7.91, 2.57], "Te73": [5.33, 1.76, 10.41], "Te74": [7.93, 4.59, 4.01], "Te76": [2.02, 1.89, 6.34], "Te77": [3.24, 9.2, 6.59], "Te79": [2.06, 7.04, 10.33], "Te80": [6.32, 9.64, 8.42], "Te81": [5.34, 0.61, 5.98], "Te82": [10.23, 7.57, 5.77], "Te83": [7.26, 1.06, 3.24], "Te84": [7.15, 7.7, 0.24], "Te85": [10.67, 11.43, 5.92], "Te86": [1.17, 6.0, 6.85], "Te87": [12.07, 1.59, 0.35], "Te88": [10.77, 3.22, 6.68], "Te89": [5.13, 5.67, 5.62], "Te91": [3.86, 7.41, 2.51], "Te92": [8.49, 1.16, 9.18], "Te93": [0.14, 11.8, 3.67], "Te94": [10.97, 6.08, 8.94], "Te96": [0.8, 8.1, 4.31], "Te97": [7.24, 4.27, 7.97], "Te98": [5.17, 4.46, 1.68], "Te99": [10.17, 9.61, 9.22], "Te100": [1.91, 3.22, 9.39], "Te101": [5.13, 10.64, 1.52], "W102": [1.79, -0.43, 9.48]}}, {"charge": "+1", "unpaired_electrons": 1, "carriers": "some trapped elsewhere in the film", "formation_energy_in_r2scan_ev": -5.69, "correction_included_in_hse06_ev": -0.04, "bonds_of_the_added_W": "O at 1.73, O at 1.78, O at 1.79, O at 1.80 Å", "atoms_with_most_spin": [{"atom": "Te100", "spin": 0.62, "from_the_added_atom_angstrom": 4.1, "bonds": "O at 1.87, O at 1.96 Å"}, {"atom": "O41", "spin": 0.14, "from_the_added_atom_angstrom": 3.6, "bonds": "Te at 1.87, Te at 2.17 Å"}], "other_minima": [{"uncorrected_energy_over_this_in_hse06_ev": 0.74, "unpaired_electrons": 1}], "unpaired_electrons_tried_in_either_method": [1], "starts": {"HSE06": 2, "r²SCAN": 20}, "largest_force_ev_per_angstrom": 0.028, "relaxed_positions_of_atoms_that_moved_over_0.15_angstrom": {"O1": [0.76, 10.86, 10.65], "O3": [12.13, 7.03, 6.69], "O4": [8.37, 10.08, 8.75], "O5": [4.92, 3.02, 2.95], "O6": [6.12, -0.28, 7.91], "O7": [4.4, 9.08, 8.05], "O8": [0.78, 1.2, 1.98], "O10": [11.23, 11.66, 1.21], "O11": [9.76, 11.83, 10.09], "O12": [6.61, 6.76, 5.2], "O13": [-0.23, 10.82, 5.46], "O14": [3.51, 11.3, 10.0], "O15": [1.26, 6.03, 8.85], "O16": [11.28, 7.69, 4.07], "O17": [11.39, 1.64, 5.66], "O18": [5.66, 6.74, 0.82], "O19": [6.95, 4.57, 2.35], "O20": [1.73, 0.8, 4.48], "O22": [7.02, 8.83, 6.83], "O23": [4.58, 0.8, 4.16], "O24": [3.35, 0.51, 6.77], "O25": [2.71, 8.04, 3.84], "O26": [6.23, 4.21, 5.1], "O27": [-0.06, 3.85, 7.35], "O28": [5.07, 8.71, 2.86], "O29": [5.98, 9.56, 0.25], "O30": [5.75, 5.4, 7.51], "O31": [6.51, 2.77, 8.42], "O32": [1.41, 1.06, 8.63], "O33": [4.61, 8.01, 5.66], "O34": [8.83, 7.85, 4.16], "O36": [7.9, 8.44, 1.76], "O37": [6.66, 10.86, 2.61], "O38": [5.36, 0.74, 0.9], "O39": [0.41, 7.73, 2.41], "O41": [3.33, 2.55, 10.75], "O42": [5.84, 3.24, 11.48], "O43": [0.98, 6.28, 4.77], "O44": [9.59, 4.51, 2.64], "O45": [0.97, 10.26, 2.99], "O47": [5.07, 10.41, 5.65], "O48": [10.33, 9.26, 6.27], "O49": [1.87, 9.81, 8.17], "O50": [9.97, 5.26, 7.7], "O51": [0.32, 7.8, 10.75], "O52": [7.26, 1.08, 10.58], "O55": [10.58, 4.18, 5.04], "O56": [2.43, 7.43, 6.91], "O57": [4.69, 5.95, 3.46], "O59": [9.81, 7.73, 8.92], "O61": [2.09, 5.69, 11.41], "O62": [9.17, 2.89, 9.54], "O63": [8.25, 2.77, 4.22], "O64": [10.76, 11.56, 7.62], "O65": [3.02, 3.1, 7.83], "O66": [3.13, 2.86, 5.16], "Te69": [6.27, 8.75, 5.06], "Te70": [9.5, 10.97, 1.12], "Te71": [9.64, 7.89, 2.46], "Te72": [0.69, 9.23, 1.08], "Te73": [5.3, 1.68, 10.48], "Te74": [7.91, 4.58, 4.01], "Te76": [2.09, 1.88, 6.6], "Te77": [3.21, 9.16, 6.6], "Te79": [2.02, 7.1, 10.22], "Te80": [6.33, 9.63, 8.42], "Te81": [5.34, 0.58, 6.0], "Te82": [10.26, 7.53, 5.67], "Te83": [7.24, 1.02, 3.26], "Te85": [10.64, 11.39, 5.82], "Te86": [1.13, 5.97, 6.76], "Te87": [12.14, 1.67, 0.33], "Te88": [10.84, 3.23, 6.66], "Te89": [5.09, 5.67, 5.59], "Te91": [3.83, 7.37, 2.45], "Te92": [8.47, 1.21, 9.12], "Te93": [0.18, 11.83, 3.66], "Te94": [10.92, 6.2, 8.96], "Te95": [3.26, 2.03, 3.44], "Te96": [0.8, 8.1, 4.24], "Te97": [7.28, 4.33, 7.84], "Te98": [5.17, 4.38, 1.69], "Te99": [10.13, 9.8, 9.24], "Te100": [2.26, 3.54, 9.58], "Te101": [5.12, 10.53, 1.57], "W102": [1.89, -0.49, 9.37]}}, {"charge": "0", "unpaired_electrons": 0, "carriers": "on or beside the defect", "lowest_of_the_charges_tried_at_fermi_levels": "above 2.34 eV and below 2.91 eV", "formation_energy_in_r2scan_ev": -4.21, "bonds_of_the_added_W": "O at 1.72, O at 1.77, O at 1.79, O at 1.94, O at 2.19 Å", "shortest_new_or_shortened_unbridged_contacts_between_the_films_cations": ["Te69–Te80 at 2.90 Å"], "other_minima": [{"uncorrected_energy_over_this_in_hse06_ev": 0.08, "unpaired_electrons": 0}], "unpaired_electrons_tried_in_either_method": [0, 2], "starts": {"HSE06": 3, "r²SCAN": 30}, "largest_force_ev_per_angstrom": 0.018, "relaxed_positions_of_atoms_that_moved_over_0.15_angstrom": {"O1": [0.69, 10.69, 10.63], "O2": [9.71, 9.3, 11.1], "O3": [12.24, 6.85, 7.09], "O4": [8.56, 9.9, 8.55], "O5": [4.94, 3.17, 2.91], "O6": [6.21, -0.22, 7.89], "O7": [4.38, 9.29, 8.11], "O11": [9.69, 11.96, 10.1], "O12": [6.82, 6.89, 5.69], "O13": [0.02, 10.88, 5.41], "O14": [3.14, 11.52, 9.8], "O15": [1.68, 5.92, 8.95], "O16": [11.18, 8.14, 4.1], "O17": [11.64, 1.68, 5.84], "O18": [5.73, 6.67, 0.73], "O19": [7.0, 4.66, 2.34], "O20": [1.67, 1.02, 4.37], "O21": [7.05, 0.43, 4.98], "O22": [8.6, 9.14, 5.74], "O23": [4.57, 0.95, 4.12], "O24": [3.17, 0.7, 6.72], "O25": [2.72, 8.07, 4.03], "O26": [6.24, 4.41, 5.15], "O27": [-0.1, 3.88, 7.65], "O28": [5.04, 8.87, 2.78], "O29": [5.89, 9.54, 0.18], "O31": [6.52, 2.83, 8.42], "O32": [1.19, 1.51, 9.04], "O33": [4.73, 8.07, 5.84], "O34": [8.82, 7.38, 3.86], "O36": [7.89, 8.49, 1.64], "O37": [6.64, 10.96, 2.47], "O38": [5.14, 0.88, 0.82], "O41": [3.32, 2.83, 10.56], "O42": [5.78, 3.38, 11.42], "O45": [0.93, 10.32, 2.98], "O47": [4.94, 10.56, 5.67], "O48": [11.06, 9.27, 6.59], "O49": [1.84, 9.91, 8.08], "O50": [10.05, 5.21, 7.67], "O51": [0.48, 7.72, 10.8], "O52": [7.16, 1.19, 10.61], "O56": [2.45, 7.51, 6.98], "O57": [4.92, 6.26, 3.67], "O58": [8.51, 6.33, 0.6], "O59": [10.08, 7.62, 8.91], "O60": [10.6, 5.24, -0.67], "O61": [2.2, 5.65, 11.57], "O62": [9.12, 2.97, 9.54], "O63": [8.2, 2.83, 4.19], "O64": [12.19, 11.44, 7.87], "O65": [2.85, 3.23, 7.75], "O66": [3.12, 3.02, 5.02], "Te69": [6.62, 8.84, 5.38], "Te70": [9.36, 10.99, 1.15], "Te71": [9.65, 7.87, 2.28], "Te73": [5.19, 1.79, 10.43], "Te74": [7.91, 4.66, 4.04], "Te76": [2.02, 2.08, 6.31], "Te77": [3.28, 9.23, 6.56], "Te79": [2.21, 7.04, 10.36], "Te80": [6.35, 9.61, 8.17], "Te81": [5.28, 0.68, 5.97], "Te82": [10.04, 7.91, 5.67], "Te83": [7.15, 1.1, 3.21], "Te85": [11.21, 11.3, 6.33], "Te86": [1.27, 6.01, 6.87], "Te87": [11.98, 1.59, 0.3], "Te88": [10.87, 3.22, 6.74], "Te89": [5.14, 5.9, 5.72], "Te91": [3.82, 7.47, 2.64], "Te92": [8.38, 1.28, 9.17], "Te93": [0.14, 11.9, 3.61], "Te94": [11.2, 6.05, 8.82], "Te95": [3.31, 2.18, 3.26], "Te96": [0.7, 8.21, 4.37], "Te97": [7.28, 4.41, 7.88], "Te98": [5.25, 4.54, 1.6], "Te99": [10.2, 9.54, 9.29], "Te100": [1.9, 3.25, 9.43], "Te101": [5.06, 10.5, 1.53], "W102": [1.52, -0.39, 9.23]}}, {"charge": "−1", "unpaired_electrons": 1, "carriers": "some trapped elsewhere in the film", "lowest_of_the_charges_tried_at_fermi_levels": "above 2.91 eV", "formation_energy_in_r2scan_ev": -1.54, "correction_included_in_hse06_ev": 0.07, "bonds_of_the_added_W": "O at 1.74, O at 1.76, O at 1.79, O at 1.80 Å", "shortest_new_or_shortened_unbridged_contacts_between_the_films_cations": ["Te69–Te80 at 2.91 Å"], "atoms_with_most_spin": [{"atom": "Te100", "spin": 0.61, "from_the_added_atom_angstrom": 4.0, "bonds": "O at 1.88, O at 1.97 Å"}, {"atom": "O41", "spin": 0.14, "from_the_added_atom_angstrom": 3.5, "bonds": "Te at 1.88, Te at 2.15 Å"}], "other_minima": [{"uncorrected_energy_over_this_in_hse06_ev": 0.28, "unpaired_electrons": 1}], "unpaired_electrons_tried_in_either_method": [1, 3], "starts": {"HSE06": 2, "r²SCAN": 25}, "largest_force_ev_per_angstrom": 0.036, "relaxed_positions_of_atoms_that_moved_over_0.15_angstrom": {"O1": [0.83, 10.85, 10.81], "O2": [9.72, 9.37, 11.03], "O3": [12.15, 6.81, 6.96], "O4": [8.46, 9.97, 8.48], "O5": [4.89, 3.09, 3.02], "O6": [6.11, -0.29, 7.91], "O7": [4.35, 9.15, 8.11], "O8": [0.75, 1.17, 1.99], "O9": [8.92, 0.49, 2.91], "O11": [9.67, 11.76, 10.04], "O12": [6.73, 6.84, 5.7], "O13": [-0.07, 10.89, 5.48], "O14": [3.54, 11.36, 10.0], "O15": [1.47, 5.93, 8.94], "O16": [11.11, 7.92, 4.02], "O17": [11.39, 1.61, 5.65], "O18": [5.64, 6.66, 0.82], "O19": [6.95, 4.6, 2.4], "O20": [1.7, 0.87, 4.48], "O21": [7.03, 0.29, 5.05], "O22": [8.49, 9.02, 5.74], "O23": [4.5, 0.87, 4.2], "O24": [3.28, 0.59, 6.87], "O25": [2.64, 8.06, 4.02], "O26": [6.19, 4.33, 5.19], "O27": [-0.06, 3.76, 7.42], "O28": [4.98, 8.78, 2.79], "O29": [5.89, 9.47, 0.22], "O30": [5.67, 5.34, 7.68], "O31": [6.63, 2.74, 8.37], "O32": [1.34, 1.1, 8.73], "O33": [4.63, 8.01, 5.8], "O34": [8.75, 7.34, 3.82], "O36": [7.93, 8.47, 1.59], "O37": [6.59, 10.82, 2.6], "O38": [5.37, 0.76, 0.92], "O39": [0.41, 7.72, 2.5], "O41": [3.24, 2.44, 10.84], "O42": [5.75, 3.31, 11.5], "O44": [9.57, 4.48, 2.7], "O45": [0.94, 10.28, 3.0], "O47": [4.88, 10.49, 5.7], "O48": [10.92, 9.25, 6.35], "O49": [1.81, 9.88, 8.27], "O50": [10.01, 5.16, 7.68], "O51": [0.4, 7.81, 10.76], "O52": [7.22, 1.13, 10.57], "O53": [2.41, 4.22, 2.7], "O55": [10.56, 4.11, 5.08], "O56": [2.35, 7.47, 6.97], "O57": [4.83, 6.16, 3.69], "O59": [9.97, 7.69, 8.76], "O61": [2.07, 5.69, 11.56], "O62": [9.22, 2.84, 9.57], "O63": [8.17, 2.77, 4.27], "O65": [2.92, 3.14, 7.93], "O66": [3.06, 2.93, 5.25], "Te69": [6.53, 8.79, 5.37], "Te71": [9.65, 7.79, 2.25], "Te72": [0.69, 9.23, 1.14], "Te73": [5.23, 1.68, 10.53], "Te74": [7.91, 4.59, 4.07], "Te76": [2.0, 1.94, 6.68], "Te77": [3.25, 9.16, 6.57], "Te78": [0.81, 4.71, 1.94], "Te79": [2.09, 7.07, 10.32], "Te80": [6.33, 9.54, 8.17], "Te81": [5.25, 0.61, 6.07], "Te82": [9.93, 7.79, 5.61], "Te83": [7.16, 0.96, 3.28], "Te86": [1.17, 5.94, 6.84], "Te87": [12.08, 1.66, 0.36], "Te88": [10.84, 3.15, 6.71], "Te89": [5.08, 5.79, 5.73], "Te91": [3.74, 7.39, 2.64], "Te92": [8.4, 1.23, 9.09], "Te93": [0.16, 11.86, 3.69], "Te94": [11.06, 6.17, 8.8], "Te95": [3.21, 2.12, 3.51], "Te96": [0.62, 8.14, 4.35], "Te97": [7.28, 4.37, 7.84], "Te98": [5.19, 4.43, 1.72], "Te99": [10.16, 9.84, 9.18], "Te100": [2.18, 3.51, 9.71], "Te101": [5.05, 10.43, 1.57], "W102": [1.88, -0.45, 9.46]}}]}